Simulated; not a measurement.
{"property": "capture of carriers at a defect's level", "host": "α-Al₂O₃", "formula": "Al2O3", "space_group": "R-3c", "defect": "C on a site of O next to a vacancy of O", "symbol": "C_O–v_O", "level": "(+2/+1)", "method": "Every value is calculated by DFT, and not measured, in our plane-wave PAW DFT code. Each is under its method's name: the screened hybrid HSE06; DD-r²SCAN, which is r²SCAN with a share of 1/ε∞ = 0.322 of unscreened exact exchange; the middle-range hybrid HISS; or plain r²SCAN, whose gap is too narrow. The cell has 190 sites, on r²SCAN's lattice, with one mean-value k-point and smooth cutoffs centred on 510 eV (HSE06 and HISS) and 540 eV (DD-r²SCAN and r²SCAN). Each charge's start came from a search of many sites, shapes and spins in r²SCAN and HSE06, on an earlier build. HSE06 relaxed those starts. To find two states that a downhill path joins, one charge's structure is then given the other charge and relaxed. Each method relaxed both states at those spins, and followed each along the line through the minima, with closed shells kept unpolarised. Lower electronic states were searched for at both minima's structures, and not at the other points. The points take a looser SCF tolerance than the default, which moved a test's energy by under 0.2 meV. Where the carrier leaves its orbital on the defect, the difference of the two curves is extended as a straight line. Levels have Kumagai and Oba's correction (Phys. Rev. B 89, 195205), and count from that method's own band edges. The ions beyond the cell are added, as a second vibration that a point charge displaces, to the relaxation energies, Huang–Rhys factors, light, barriers and cross-sections. Cross-sections follow Alkauskas, Yan and Van de Walle (Phys. Rev. B 90, 075202), on each method's anharmonic curves. All take HSE06's electron–phonon coupling with the bands within 26 meV of the edge, uncorrected for the cell's charge, and a point charge's Sommerfeld factor at HSE06's harmonic mean mass. That analysis is by our own code. There is no spin–orbit coupling, dispersion term, vibrational entropy or narrowing of the gap by vibrations.", "lab_check": {"result": "This kind missed most of the marks that were set before it was compared with measurements. Only its levels passed. The figures are HSE06's, mostly for Si, Ge and GaN, and no gate oxide or silicon nitride was checked.", "levels": "Passed in HSE06 and DD-r²SCAN, and missed in the other two. 55 of 57 were found, and missed by 0.13 eV on average (10% of the gap), and by up to 0.67. DD-r²SCAN's missed by 0.13, HISS's by 0.18 and r²SCAN's by 0.28. Differences within a host missed by 0.14 eV, which is 90% of their mean size, though those over 0.2 eV had the right sign in 93% of pairs. The only three in oxides (Ga₂O₃ and ZnO) were all about 0.4 eV too shallow (34 to 71% of their depth). HSE06's gaps of GaN and AlN are 8% too narrow, and the other hybrids' 5 to 16% too wide. Oxides' gaps may be further off.", "relaxation_energies": "Missed. 20 were too large by 0.17 eV on average (53% of the measured mean), as an offset and not a factor, and the other hybrids' were larger still. In GaN about 0.07 eV of that comes from how the measured ones are defined. Changes within a host were good to 28%, and those over 0.1 eV had the right sign in 96% of pairs. Ten phonon energies were 37% too low, largely as they leave out the ions beyond the cell.", "light": "Missed. All 16 energies were too low, by 0.45 eV on average (17%; DD-r²SCAN's missed by 12% and HISS's by 11%) and by up to 1.3 in ZnO, though changes over 0.2 eV within a host all had the right sign. Ten widths in GaN were within 11% on average, but their order was unreliable.", "cross_sections": "Missed badly. 30 of 44 got a value. The 16 that release under three times their relaxation energy were off by a median factor of 10, and by up to 10⁵. The other 14 were off by a median factor of about 6,000, and by up to 10¹⁰ or more, nearly all too low, as were all 7 at attractive centres.", "barriers": "Missed. The cross-sections' own had a value for only 11, which missed by 0.02 eV on average, or as much as their size. Of the 16 classical barriers on the curves, 8 were under 0.1 eV, and the rest were 0.12 to 2.3 eV. So a high barrier or a small cross-section here doesn't show that the real capture is slow."}, "known_error": "A random sample, of 69 levels of 25 defects, was repeated in HSE06 in a cell about twice as large, at one k-point. In gaps over 2 eV the levels moved by 0.3% of the gap on average, the relaxation energies by 1.5% of their mean and the barriers by 5% of theirs. In narrower gaps those were 1.3%, 7% and 27%, the last mostly in a few cases. Cross-sections typically moved under twofold, but at worst by over 10⁵ (in Ge). By the later, fuller set of those repeats, about one in nine distances between the minima, and one in seven Huang–Rhys factors, moved by 10% or more. Searching 26 crossings in all coordinates changed their barriers by about 20% of their mean, and lowered 5 by over 0.1 eV. In a small cell, VASP's HSE06 repeated 172 sums of the two relaxation energies to 0.3% of their mean in the wider gaps, and to 0.5% in the narrower. In one more it ended in another electronic state, and was 55% higher. A barrier that rests on an extended curve is rough. Searching 61 defects again, with three times the random moves, found a lower state at 7 of their 183 stable charges (4%).", "definitions": "Q is the mass-weighted distance along the straight line from the higher charge's minimum (x = 0) to the lower's (x = 1). A charge's relaxation energy is its energy at the other's structure above its own minimum. Its phonon energy is from the cell's curvature along Q about that minimum, and its Huang–Rhys factor counts the phonons in its relaxation. A barrier on the curves is the least classical energy at which the two states meet, with the carrier at its band's edge. Tunnelling or a crossing off the line can make a real activation energy far lower, and a repulsive centre's field adds to it. Marcus's is (released − λ)²/4λ, for the mean relaxation energy λ, where the two are within twofold. A capture is inverted if it releases more than the final charge's relaxation energy. Light's energies are vertical ones, between the level and that band's edge. They're given where they lie in the gap and both charges keep the carrier on the defect, and don't show that it glows. A width is at half height, for a Gaussian. It takes one vibration along the line for all those in the cell, and so is narrower than they would give wherever soft and stiff ones both take part. A cross-section is for direct capture by many phonons alone, into one final structure, and is the coefficient over √(3kT/m), with the density-of-states mass. It leaves out capture through excited or hydrogen-like states, other vibrations, Auger capture and light, so a real one can be far larger. The carrier is taken to be in its band, though many oxides trap holes by themselves. A host's atom between the sites, with an empty site beside it, has sometimes just swung aside by about 1 Å, with its bonds whole. A small v is a vacancy.", "notes_with_values_in_HSE06_unless_they_name_another_method": ["Some of these results are doubtful; see the notes after them."], "band_gap_eV": {"HSE06": 8.11, "DD-r²SCAN": 10.15, "HISS": 9.45, "r²SCAN": 7.15}, "level_above_valence_band_eV": {"HSE06": 3.25, "DD-r²SCAN": 4.12, "HISS": 3.81, "r²SCAN": 2.33}, "distance_between_the_minima_u½Å": {"HSE06": 3.15, "DD-r²SCAN": 3.18, "HISS": 3.23, "r²SCAN": 3.03}, "longest_move_of_an_atom_Å": {"HSE06": 0.58, "DD-r²SCAN": 0.59, "HISS": 0.59, "r²SCAN": 0.58}, "part_of_each_relaxation_energy_from_ions_beyond_the_cell_eV": 0.39, "states": [{"charge": 2, "net_spin_μB": 0, "structure_in_HSE06": "One C lies between the sites, with 1 O at 1.68 Å and 3 Al at 1.96 to 2.12 Å. A 4-fold site of O is empty, 1.85 Å from the C. A 4-fold site of O is empty, 1.13 Å from the C. The two empty sites are 2.73 Å apart.", "relaxation_energy_eV": {"HSE06": 2.09, "DD-r²SCAN": 2.15, "HISS": 2.18, "r²SCAN": 1.92}, "phonon_energy_meV": {"HSE06": 54, "DD-r²SCAN": 53, "HISS": 54, "r²SCAN": 49}, "Huang_Rhys_factor": {"HSE06": 35.0, "DD-r²SCAN": 37.0, "HISS": 37.0, "r²SCAN": 35.0}}, {"charge": 1, "net_spin_μB": 1, "structure_in_HSE06": "One C lies 0.60 Å from a 4-fold site of O, with 4 Al at 1.89 to 2.38 Å. A 4-fold site of O is empty, 2.16 Å from the C.", "relaxation_energy_eV": {"HSE06": 3.11, "DD-r²SCAN": 3.43, "HISS": 3.39, "r²SCAN": 3.11}, "phonon_energy_meV": {"HSE06": 50, "DD-r²SCAN": 51, "HISS": 51, "r²SCAN": 49}, "Huang_Rhys_factor": {"HSE06": 58.0, "DD-r²SCAN": 63.0, "HISS": 62.0, "r²SCAN": 59.0}}], "electron_capture": {"reaction": "C_O–v_O(+2) + e⁻ → C_O–v_O(+1)", "centre": "attractive", "energy_released_eV": {"HSE06": 4.86, "DD-r²SCAN": 6.03, "HISS": 5.63, "r²SCAN": 4.82}, "barrier_rests_on_an_extended_curve_in": "HSE06, DD-r²SCAN, HISS and r²SCAN", "barrier_on_the_curves_eV": {"HSE06": "0.2 to 0.3, by where the extension begins", "DD-r²SCAN": "0.5 to 0.8, by where the extension begins", "HISS": "0.3 to 0.5, by where the extension begins", "r²SCAN": "0.2 to 0.4, by where the extension begins"}, "Marcus's_barrier_eV": {"HSE06": 0.49, "DD-r²SCAN": 0.94, "HISS": 0.73, "r²SCAN": 0.53}, "emitted_light_eV": {"HSE06": 1.75, "DD-r²SCAN": 2.6, "HISS": 2.24, "r²SCAN": 1.71}, "absorbed_light_that_frees_the_carrier_eV": {"HSE06": 6.95, "DD-r²SCAN": 8.18, "HISS": 7.81, "r²SCAN": 6.74}, "no_cross_section": "The curves give none."}, "hole_capture": {"reaction": "C_O–v_O(+1) + h⁺ → C_O–v_O(+2)", "centre": "repulsive", "energy_released_eV": {"HSE06": 3.25, "DD-r²SCAN": 4.12, "HISS": 3.81, "r²SCAN": 2.33}, "barrier_rests_on_an_extended_curve_in": "HSE06", "barrier_on_the_curves_eV": {"DD-r²SCAN": "not found, as the level stops moving", "HISS": "not found, as the level stops moving", "r²SCAN": 0.04}, "Marcus's_barrier_eV": {"HSE06": 0.04, "DD-r²SCAN": 0.16, "HISS": 0.09, "r²SCAN": 0.0}, "emitted_light_eV": {"HSE06": 1.16, "DD-r²SCAN": 1.97, "HISS": 1.63, "r²SCAN": 0.41}, "its_width_at_0_K_eV": {"HSE06": 0.67, "DD-r²SCAN": 0.68, "HISS": 0.68}, "absorbed_light_that_frees_the_carrier_eV": {"HSE06": 6.36, "DD-r²SCAN": 7.55, "HISS": 7.2, "r²SCAN": 5.44}, "doubts_on_the_cross_section": "In r²SCAN the curves cross close to the minimum at which the coupling was taken, where a coupling that is linear in the move vanishes, so the cross-section may be off tenfold or more, mostly by being too small.", "direct_multiphonon_cross_section_at_300_K_cm²": {"HSE06": 2e-21, "r²SCAN": 1.1e-19}, "in_HSE06": {"coupling_eV_per_u½Å": 0.031, "coupling_taken_at": "C_O–v_O(+1)", "Sommerfeld_factor_at_300_K": 0.0013, "coefficient_at_300_K_cm³_per_s": 1.6e-14, "cross_section_cm²": {"150 K": 1.4e-22, "450 K": 1.1e-20}, "its_activation_energy_near_300_K_eV": 0.11}}, "agreement_between_methods": {"the_level_lies": {"in the gap's lower half": "HSE06, DD-r²SCAN, HISS and r²SCAN"}, "the_electron's_capture_is": {"inverted": "HSE06, DD-r²SCAN, HISS and r²SCAN"}, "the_hole's_capture_is": {"inverted": "HSE06, DD-r²SCAN, HISS and r²SCAN"}, "range_of_λ_among_the_hybrids_as_percent_of_its_mean": 7}, "atoms_in_HSE06": {"orbital_that_takes_the_carrier": "By Löwdin's projections at x = 0.4 and one k-point, which can make like atoms differ, it has 56% on C1 (mostly p) and 19% on O1 (mostly p), and 1% on the half of the atoms that is furthest from the defect.", "bonds_and_near_distances_that_change_most_Å_from_+2_to_+1": ["O1–C1 1.684 → 2.505", "O1–Al9 2.263 → 1.996", "Al3–O3 2.087 → 2.242", "Al10–O3 1.951 → 1.824", "Al1–C1 2.053 → 1.933", "O1–Al8 1.981 → 1.862", "Al2–Al5 3.669 → 3.776", "Al2–Al3 3.416 → 3.513", "Al2–Al7 2.973 → 3.062"], "shortest_distances_between_a_vacancy's_neighbours_Å": ["Al–Al 2.87 → 2.89 (2.65 in the perfect crystal)", "Al–Al 2.97 → 3.06 (2.79 in the perfect crystal)", "Al–Al 3.10 → 3.11 (2.79 in the perfect crystal)", "Al–Al 3.42 → 3.51 (3.22 in the perfect crystal)", "Al–Al 3.67 → 3.78 (3.50 in the perfect crystal)", "Al–Al 3.81 → 3.84 (3.50 in the perfect crystal)"], "columns": "atom | place at x = 0, in Å from the defect's middle | move to x = 1, in Å | moments at x = 0 and 1, in μB | Bader charges likewise", "nearest_atoms": ["C1 | -0.09 -0.45 0.08 | 0.27 0.17 0.49 | 0.00 0.56 | -1.74 -2.28", "O1 | -0.25 -1.78 -0.93 | 0.03 -0.24 -0.25 | 0.00 0.09 | -1.48 -1.71", "Al1 | -1.25 -0.59 1.77 | 0.02 0.03 0.08 | 0.00 0.04 | 2.55 2.55", "Al2 | -1.22 -0.63 -2.00 | 0.03 -0.12 -0.02 | 0.00 0.00 | 2.56 2.54", "Al3 | 1.45 0.70 -0.32 | 0.07 0.02 0.01 | 0.00 0.04 | 2.52 2.51", "Al4 | 1.33 -2.02 0.17 | -0.08 0.06 -0.01 | 0.00 0.06 | 2.55 2.54", "Al5 | -1.18 2.21 0.33 | 0.05 -0.02 0.03 | 0.00 0.00 | 2.57 2.57", "Al6 | 1.27 0.90 2.46 | -0.07 -0.02 -0.08 | 0.00 0.07 | 2.57 2.57", "Al7 | -1.20 2.29 -2.54 | 0.00 -0.02 0.01 | 0.00 0.00 | 2.57 2.57", "O2 | -0.40 3.30 -1.10 | 0.00 0.01 0.00 | 0.00 0.00 | -1.73 -1.73", "O3 | 0.51 1.96 1.04 | 0.02 0.17 0.07 | 0.00 0.06 | -1.72 -1.72", "Al8 | -1.20 -3.36 -0.20 | 0.04 0.01 -0.07 | 0.00 0.01 | 2.59 2.59", "Al9 | 1.36 -1.92 -2.51 | -0.07 -0.05 0.03 | 0.00 0.00 | 2.58 2.59", "Al10 | 1.25 3.56 1.88 | 0.01 0.03 0.03 | 0.00 0.01 | 2.59 2.59"]}, "curves_in_HSE06": {"columns": "x | Q in u½Å | the cell's energy in eV above its own minimum, of C_O–v_O(+2) | of C_O–v_O(+1). Brackets mark a point that the curve leaves out, as one charge's electrons are changing their state there or before it, and a dash one that wasn't obtained.", "points": ["-0.61 | -1.94 | 2.670 | (6.138)", "-0.50 | -1.56 | 1.463 | (4.814)", "-0.36 | -1.14 | 0.647 | (3.846)", "-0.24 | -0.76 | 0.247 | (3.296)", "0.00 | 0.00 | 0.000 | (2.715)", "0.20 | 0.63 | 0.106 | 1.979", "0.40 | 1.26 | 0.361 | 1.081", "0.60 | 1.89 | 0.715 | 0.468", "0.80 | 2.52 | 1.158 | 0.115", "1.00 | 3.15 | 1.700 | 0.000", "1.22 | 3.84 | 2.433 | 0.143", "1.45 | 4.56 | (3.234) | 0.617", "1.67 | 5.24 | – | 1.351", "2.00 | 6.30 | – | 3.158"]}, "host_crystal": {"primitive_cell_Å": ["-4.7596 0.0000 0.0000", "2.3798 -4.1219 0.0000", "-2.3798 1.3740 4.3321"], "supercell_matrix": [[-2, -3, -1], [0, 2, -1], [3, 0, -1]], "nearest_image_Å": 12.7, "means_over_directions_in_r²SCAN": {"optical_permittivity": 3.1, "static_permittivity": 10.1, "mean_longitudinal_optical_phonon_meV": 108}, "masses_of_one_band_and_valley_in_HSE06": {"electron": {"density_of_states": 0.38, "harmonic_mean": 0.38}, "hole": {"density_of_states": 2.1, "harmonic_mean": 0.9}}}, "notes_on_the_results": {"notes_with_values_in_HSE06_unless_they_name_another_method": ["In C_O–v_O(+2), C has left its site.", "At the other charge's structure C_O–v_O(+2) has a lower electronic state than the one whose values are given: by 0.18 eV in HSE06 (net spin 0 μB), 0.46 eV in DD-r²SCAN (net spin 2 μB), 0.36 eV in HISS (net spin 2 μB) and 0.26 eV in r²SCAN (net spin 0 μB).", "This C_O–v_O(+1) lies 0.41 eV above the lowest that was found at that charge, and so is metastable. The level between the two charges' lowest states is at 2.84 eV from the valence band's edge.", "In HSE06, DD-r²SCAN, HISS and r²SCAN the carrier changes its orbital on the defect between the minima. The curves keep to one orbital, so barriers beyond that change are less sure.", "In DD-r²SCAN and HISS the level stops moving along the line before it reaches the valence band. An excited state, which an extended curve may follow, or other motions could still take it there, so this doesn't show that holes are captured slowly."]}, "run_times": ["HSE06 relaxation and search for lower electronic states in our DFT code, 4 runs (189 atoms): 20 to 32 s each on one H100.", "HSE06 in our DFT code: both charges' relaxations, the points of both curves, and the searches for lower electronic states (189 atoms): 182 s on one H100.", "HSE06 relaxation of the perfect supercell, and band edges in the primitive cell, in our DFT code (190 atoms): 22 s on one H200.", "HSE06 electron–phonon couplings with the band edges in our DFT code (189 atoms): 106 s on one H100.", "DD-r²SCAN in our DFT code: both charges' relaxations, the points of both curves, and the searches for lower electronic states (189 atoms): 263 s on one H100.", "DD-r²SCAN relaxation of the perfect supercell, and band edges in the primitive cell, in our DFT code (190 atoms): 14 s on one H200.", "HISS in our DFT code: both charges' relaxations, the points of both curves, and the searches for lower electronic states (189 atoms): 229 s on one H100.", "HISS relaxation of the perfect supercell, and band edges in the primitive cell, in our DFT code (190 atoms): 28 s on one H200.", "r²SCAN in our DFT code: both charges' relaxations, the points of both curves, and the searches for lower electronic states (189 atoms): 756 s on 32 vCPUs (AMD EPYC 9755).", "r²SCAN relaxation of the perfect supercell, and band edges in the primitive cell, in our DFT code (190 atoms): 12 s on 32 vCPUs (AMD EPYC)."]}